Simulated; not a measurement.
{"title": "Be dissolved in Al", "series": ["Be in elemental metals, on the host's site", "Guests in Al, on the host's site"], "method": "Plane-wave PAW DFT in our DFT code, in a neutral periodic cell of the ideal crystal, of fixed size, at 0 K, with no zero-point energy or spin–orbit coupling. The learned potential PET-MAD-S 1.6 proposed starting structures, and gives none of the values. r²SCAN relaxed them with quicker settings: a 2×2×2 k-mesh, a smearing of 0.2 eV, coarser grids, larger cores for a host's late metals, and plane waves that fade out around 390 eV. r²SCAN's energies are single points at those structures, on a 9×9×9 mesh (interpolated from a coarser one) with that cutoff at 390 eV and a search for lower electronic and magnetic states, and are extrapolated from a smearing of 0.1 eV to none. PBEsol, RPBE and optB86b-vdW gave single points on the coarse mesh, with spin only where r²SCAN has moments and with those structures stretched to each one's own lattice, and take r²SCAN's correction for the mesh.", "definitions": "A solution energy is that of putting one guest atom in the crystal, and is positive where that costs energy. The guest comes from hexagonal close-packed Be. A removed host atom joins the host. A relaxation volume is by how much the defect would swell a free crystal, from the cell's pressure. The strain energy is roughly what that swelling would take off the solution energy, and hasn't been taken off. A route's highest saddle includes the making of any vacancy, and so is its activation energy in equilibrium, along its easiest direction. Routes and sites that aren't listed aren't compared, and may be lower.", "known_errors": "These solution energies haven't been checked against measurements. In metals, solutes' activation energies by vacancies were on average 6% off the measured ones, and their differences 74%. That misses our mark for the differences. In tests, a final mesh 1.6 times as dense moved 9 solution energies by 0.03 eV on average (0.9% of their size, and 0.06 eV at most). Cells of twice the size moved 15 solution energies by 0.05 eV on average (1.4% of their size, and 0.19 eV at most). VASP in our DFT code's place moved 9 solution energies by 0.01 eV on average (0.3% of their size, and 0.03 eV at most).", "host": {"name": "Al", "structure": "face-centred cubic", "space_group": "Fm-3m (225)", "r²SCAN lattice constants, Å": [3.995, 3.995, 3.995], "r²SCAN bulk modulus, GPa": 91, "supercell": "108 sites, at least 11.98 Å from their images"}, "sites": {"on the Al site": {"solution energy, eV": {"r²SCAN": 0.67, "PBEsol": 0.67, "RPBE": 0.64, "optB86b-vdW": 0.64}, "agreement": "r²SCAN, PBEsol, RPBE and optB86b-vdW put it from 0.64 to 0.67 eV, a spread of 4% of r²SCAN's value.", "in r²SCAN": {"guest's nearest atoms' distances, Å": {"Al": [2.77, 2.77, 2.77, 2.77, 2.77, 2.77, 2.77, 2.77, 2.77, 2.77, 2.77, 2.78]}, "guest's moment, μB": 0.0, "relaxation volume, Å³": -6.8, "those distances in the perfect crystal, Å": {"Al": [2.82, 2.82, 2.82, 2.82, 2.82, 2.82, 2.82, 2.82, 2.82, 2.82, 2.82, 2.82]}, "guest's distance from the site, Å": 0.0, "largest move of a host atom, Å": 0.05, "strain energy of the fixed cell, eV": 0.01, "atoms around the guest (x y z from it, Å)": "Al -1.96 -1.96 0.00; Al 0.00 -1.96 1.96; Al 0.00 -1.96 -1.96; Al 1.96 -1.96 0.00; Al -1.96 0.00 1.96; Al 1.96 0.00 1.96; Al -1.96 0.00 -1.96; Al 1.96 0.00 -1.96; Al 0.00 1.96 1.96; Al -1.96 1.96 0.00; Al 0.00 1.96 -1.96; Al 1.96 1.96 0.00"}}}, "compared": {"each route's highest saddle over the guest on its lowest site, eV": {"by vacancies": {"r²SCAN": 1.33, "PBEsol": 1.23, "RPBE": 1.04, "optB86b-vdW": 0.99}}}, "run_times": ["r²SCAN relaxation of the perfect supercell, in our DFT code (108 atoms): 19 s on 16 vCPUs (AMD EPYC).", "r²SCAN single points at the full cutoff, on the fine mesh with a search for lower electronic states, and on the coarse mesh, in our DFT code, 2 runs (108 atoms): 17 s each on one H100.", "single points in PBEsol, RPBE, optB86b-vdW, in our DFT code, 2 runs (108 atoms): 7 to 8 s each on one H100.", "relaxations of a reference crystal or molecule in each functional, in our DFT code, 4 runs (1 to 2 atoms): 5 to 22 s each on 8 vCPUs (AMD EPYC, Intel Xeon).", "a search for single sites' forms with the learned potential PET-MAD-S 1.6, which only proposes structures (108 atoms): 99 s on 4 vCPUs (AMD EPYC).", "r²SCAN relaxations of one site, in our DFT code (108 atoms): 22 s on 8 vCPUs (AMD EPYC 9755)."]}